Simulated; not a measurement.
{"formula": "La5Rh2Ag", "space_group": "I4/mcm", "property": "orbital make-up of the electronic states", "method": {"name": "r²SCAN, with Löwdin's projections of the states", "program": "our DFT code", "known_error": "In our tests on 61 crystals, our DFT code and VASP agreed within 0.05 eV on a centre and 1 point on a share nine times in ten, but another choice of orbitals often changes a share by 10 to 60% of itself, and typically moves a centre by 0.1 eV, or by 0.3 for an early metal's d and 0.7 for a metal's p."}, "notes": ["Our DFT code projects the states on free atoms' orbitals, made orthogonal by Löwdin's method, and our own script averages over energy, so counts and shares are approximate.", "A shell's centre is the mean energy of the middle 80% of its filled states, over all its element's atoms, and its marks are the means around their 10% and 90% points. Its count includes its share of the bonds, so a formally empty shell has one too.", "Energies are from the Fermi level, and states are counted down to −12 eV, or −17 for La 5d. A shell may have gaps between its marks, so its centre is a mean and needn't be a level. Weight in a distant band can pull a mark far out, and the centre too.", "Densities of states are of both spins, and are converged to about 5%, except beside narrow peaks and in dips. Those at the Fermi level are averaged over about 0.1 eV, so beside a steep edge they take in its tail.", "The rest of the states lies in shells that aren't named, such as most elements' outer s, or in no orbital, as between the atoms. Most metals' empty p shells aren't projected on, so their neighbours' counts and shares take in part of that weight.", "The d shell of La is wide enough to take in part of the neighbours' states, so its weight in the filled states and at the Fermi level can be too high.", "The f shell of La is empty in the free atom, so its count is mixed in from other states, and its weight in the filled states and at the Fermi level depends much on the projection."], "caution": "The crystal's structure or ground state is in some doubt; see the notes after the results.", "values": {"filled_shells": {"La 5d": {"electrons_per_atom": 2.2, "centre_eV": -1.77, "lower_mark_eV": -3.5, "upper_mark_eV": -0.2}, "La 4f": {"electrons_per_atom": 0.2, "centre_eV": -1.73, "lower_mark_eV": -3.2, "upper_mark_eV": -0.2}, "Rh 4d": {"electrons_per_atom": 8.3, "centre_eV": -2.67, "lower_mark_eV": -3.3, "upper_mark_eV": -1.9}, "Ag 4d": {"electrons_per_atom": 9.7, "centre_eV": -4.99, "lower_mark_eV": -5.0, "upper_mark_eV": -4.9}}, "states_at_the_fermi_level_per_eV_per_atom": 1.04, "mean_states_per_eV_per_atom_in_ranges_from_the_fermi_level": {"−1.5 to 0 eV": 0.67, "−0.3 to 0 eV": 0.97, "0 to 0.3 eV": 1.11, "0 to 1.5 eV": 1.48}, "shares_at_the_fermi_level_percent": {"La 5d": 70, "La 4f": 7, "Rh 4d": 6, "Ag 4d": 1, "the rest": 16}, "states_at_the_fermi_level_per_eV_per_atom_of_its_element": {"La 5d": 1.16, "La 4f": 0.12, "Rh 4d": 0.25, "Ag 4d": 0.045}}, "structure": {"cell": {"a": 8.018, "c": 14.213}, "sites": [["La", "4c", 0, 0, 0], ["La", "16l", 0.1623, 0.6623, 0.1335], ["Rh", "8h", 0.3616, 0.8616, 0], ["Ag", "4a", 0, 0, 0.25]], "relaxed_in": "r²SCAN", "starting_structure": "a calculated one from the Alexandria database"}, "ground_state": {"method": "r²SCAN", "program": "our DFT code", "energy_above_hull_meV_per_atom": 25, "magnetic_order": "ferromagnetic"}, "notes_on_the_results": {"notes": ["Within 1.5 eV of the Fermi level the density of states, per eV and atom and averaged over about 0.1 eV, is highest (1.96) at +1.20 eV. Within 1.5 eV of the Fermi level it is lowest (0.34) at the lower end of that range.", "The remaining notes are on the crystal's structure and ground state.", "DFT often gives a metal weak moments that the real one lacks, so this one's may not be real."]}, "run_times": {"this_property": ["Our DFT code, r²SCAN single point with density of states, 2 runs (16 atoms, 10×10×10 k-mesh for the density of states, spin-polarised): 2.0 min (5×5×5 k-mesh) and 3.6 min (8×8×8 k-mesh) on 16 vCPUs (AMD EPYC)."]}}